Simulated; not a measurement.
{"formula": "NbNi6Ga", "space_group": "P-6m2", "property": "relaxed structure and formation energy", "method": {"name": "r²SCAN", "program": "dft", "known_error": "On alloys and other crystals with few anions or none in our tests, it missed measured formation enthalpies by 0.05 eV per atom and volumes by 1.5% on average. Its competing phases and elements may have used any of our builds. Put on one zero, their energies agreed within 0.13 meV per atom in nine of ten, but about one magnetic run in fifty ended in another state."}, "notes": ["A learned potential took the relaxation's first steps, and DFT finished it. No distortion of lower symmetry was looked for, except any that an order of spins or orbitals brings, so the crystal may be unstable against one.", "The hull is built from a list of measured and predicted phases of these elements, in the same method. Most of those were relaxed by a learned potential and then loosely by DFT, which in a few left the potential's cell as it was.", "In our tests the cohesive energies of 22 transition metals missed by 0.4 eV per atom on average, and a compound carries its elements' errors in proportion.", "The states at the Fermi level are averaged over about 0.1 eV.", "A label such as Ni1 counts that element's sites, in the structure's order.", "The formation energy is relative to bcc Nb, ferromagnetic fcc Ni and α-Ga."], "values": {"formation_energy_eV_per_atom": -0.227, "energy_above_hull_meV_per_atom": 75, "cohesive_energy_eV_per_atom": 4.88, "band_gap_eV": 0.0, "states_at_fermi_level_per_eV_per_atom": 0.44, "unenhanced_sommerfeld_coefficient_mJ_per_K2_per_mol_of_atoms": 1.03, "density_g_per_cm3": 9.25, "volume_Å3_per_atom": 11.55, "magnetic_order": "none", "dimensions_of_bonding": 3, "is_polar": false, "nearest_neighbours_Å": {"Ni–Ni": 2.45, "Nb–Ni": 2.54, "Ni–Ga": 2.54}, "neighbours": {"Nb": "12 Ni (6 at 2.54 and 6 at 2.56 Å) [anticuboctahedron]", "Ni1": "8 Ni (2 at 2.49, 4 at 2.51 and 2 at 2.58 Å), 2 Nb at 2.54 Å and 2 Ga at 2.55 Å [anticuboctahedron]", "Ni2": "8 Ni (2 at 2.45, 4 at 2.51 and 2 at 2.63 Å), 2 Ga at 2.54 Å and 2 Nb at 2.56 Å [anticuboctahedron]", "Ga": "12 Ni (6 at 2.54 and 6 at 2.55 Å) [anticuboctahedron]"}, "shortest_distances_of_other_pairs_Å": {"Nb–Ga": 3.59}, "lowest_mixture_of_other_formulas": [{"formula": "NbNi9Ga2", "space_group": "P4/mmm", "share_of_atoms": 0.75, "formation_energy_eV_per_atom": -0.298, "structure_is_by_analogy": true}, {"formula": "NbNi3", "space_group": "Pmmn", "share_of_atoms": 0.25, "formation_energy_eV_per_atom": -0.281, "structure_is_from": "the Materials Project"}], "energy_above_that_mixture_meV_per_atom": 66}, "structure": {"cell": {"a": 5.08, "c": 4.135}, "sites": [["Nb", "1a", 0, 0, 0], ["Ni", "3j", 0.503, 0.497, 0], ["Ni", "3k", 0.8276, 0.1724, 0.5], ["Ga", "1d", "1/3", "2/3", 0.5]], "relaxed_in": "r²SCAN", "before_relaxation": {"source": "a calculated one from the Alexandria database", "space_group": "P-6m2", "cell": {"a": 5.149, "c": 4.181}, "sites": [["Nb", "1a", 0, 0, 0], ["Ni", "3j", 0.5026, 0.4974, 0], ["Ni", "3k", 0.828, 0.172, 0.5], ["Ga", "1d", "1/3", "2/3", 0.5]]}}, "notes_on_the_results": {"notes": ["The crystal lies 75 meV per atom above another structure of this formula, one built by analogy with a form of TaNi₆Ga, in space group P4/mmm. That structure has a formation energy of −0.303 eV per atom and 11.5 Å³ per atom, and is listed with 8 atoms in its primitive cell. On its own mesh of k-points, that structure's gap is zero in r²SCAN.", "No lower state came from starting with parallel spins."]}, "run_times": {"relaxation_and_ground_state": ["The learned potential PET-OMat, first guess at the structure, which DFT may not use (8 atoms): 13 s on 4 vCPUs (AMD EPYC).", "r²SCAN single point, 5 runs (8 atoms): from 9 s (441 k-points, light settings) to 29 s (1,200 k-points) on 4 vCPUs (Intel Xeon), summing to 1.7 min.", "r²SCAN relaxation (8 atoms, 576 k-points, 8 steps): 32 s on 4 vCPUs (Intel Xeon).", "r²SCAN single point with band energies (8 atoms, 640 k-points, bands at 209 k-points): 37 s on 4 vCPUs (Intel Xeon).", "Together these used 12 vCPU-minutes."]}}